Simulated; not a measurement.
{"formula": "V3S2", "space_group": "I4/mmm", "property": "one free layer's structure and bands, and the energy to peel it off the crystal", "method": {"name": "r²SCAN+rVV10", "program": "dft", "known_error": "Layers with moments or a Hubbard U are all but untested against measurement, and in our tests of r²SCAN+rVV10 on others its exfoliation energies lay within the wide scatter of measurements for three crystals and 35% under the one measurement for a fourth, and of gapless layers only graphene has been compared, whose work function it put 0.3 eV too low."}, "notes": ["The layer's values leave out spin–orbit coupling.", "The free layer keeps the order of spins that it has within the crystal, though the crystal as a whole is antiferromagnetic, and no other was tried.", "r²SCAN can give a metal moments that the real one lacks, so the layer's may be false, and so may the bands that it has with them.", "The shortest contact between the crystal's layers is S–S.", "The layer was relaxed with about 14 Å of vacuum between its images, keeping its symmetry, and wasn't tested for distortions or unstable vibrations. Its cell is converged to about 0.3% by its stress, with any steps made between relaxations in fixed cells.", "The space group and the ground state are the bulk crystal's, as are the sizes of the errors in the later notes, though their warnings about the method hold for the layer too.", "The remaining notes are on the crystal's structure and ground state.", "r²SCAN+rVV10 can give a metal moments that are too large, or that the real one lacks, and can choose the wrong order."], "caution": "The crystal's structure or ground state is in some doubt; see the notes after the results.", "values": {"exfoliation_energy_meV_per_Å2": 32.4, "exfoliation_energy_meV_per_atom": 63, "layer_band_gap_eV": 0.0, "layer_states_at_fermi_level_per_eV_per_atom": 0.6, "layer_work_function_eV": 4.48, "layer_magnetic_order": "ferrimagnetic", "layer_net_moment_μB_per_formula_unit": 0.75, "layer_thickness_between_outermost_nuclei_Å": 4.95, "layer_strain_when_freed_percent": -0.2, "layer_spacing_in_the_crystal_Å": 7.69, "shortest_contact_between_layers_Å": 3.53}, "structure": {"free_layer": {"layer_group_in_its_standard_setting": "p4/mmm", "cell": {"a": 3.108, "b": 3.108, "gamma": 90.0}, "columns": ["element", "x", "y", "height_Å", "moment_within_its_sphere_μB"], "atoms": [["V", 0.5, 0.5, -1.51, 1.04], ["V", 0.0, 0.0, 0.0, -1.29], ["V", 0.5, 0.5, 1.51, 1.04], ["S", 0.0, 0.0, -2.477, -0.07], ["S", 0.0, 0.0, 2.477, -0.07]], "relaxed_in": "r²SCAN+rVV10"}, "bulk_crystal": {"cell": {"a": 3.115, "c": 15.376}, "sites": [["V", "2a", 0, 0, 0], ["V", "4e", 0, 0, 0.4011], ["S", "4e", 0, 0, 0.1603]], "relaxed_in": "r²SCAN+rVV10", "starting_structure": "a guess, made by putting other elements into a known structure and scaling its cell"}}, "ground_state": {"method": "r²SCAN+rVV10", "program": "dft", "energy_above_hull_meV_per_atom": 211, "magnetic_order": "antiferromagnetic", "kind_of_order_is_decided_in_this_method": false}, "notes_on_the_results": {"notes": ["The remaining notes are on the crystal's structure and ground state.", "The magnetic order is undecided, since the lowest states are too close to rank with confidence."]}, "run_times": {"this_property": ["r²SCAN+rVV10 single point, 2 runs (10 atoms, 1,620 k-points, spin-polarised): 11 to 81 s each on 16 vCPUs (AMD EPYC).", "r²SCAN+rVV10 single point, 2 runs (5 atoms, 324 k-points, spin-polarised, cell with vacuum): 14 to 16 s each on 4 vCPUs (AMD EPYC).", "r²SCAN+rVV10 relaxation in a fixed cell, 3 runs (5 atoms, 324 k-points, spin-polarised, cell with vacuum, 4 steps): 9 to 12 s each on 16 vCPUs (AMD EPYC), summing to 31 s.", "r²SCAN+rVV10 single point with band energies (5 atoms, 324 k-points, bands at 147 k-points, spin-polarised, cell with vacuum): 11 s on 16 vCPUs (AMD EPYC).", "Together these used 38 vCPU-minutes."]}}